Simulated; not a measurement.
{"material": "amorphous SiO₂/largely crystalline HfO₂ with an oxide layer of 75% Sc and 25% Ga", "family": "dipole layers between amorphous silica and largely crystalline hafnia", "design": {"dopant": "Ga", "codopant": "Sc", "share": 75}, "added_cations_1e14_per_cm2": {"Ga": 1.81, "Sc": 5.44}, "method": "Learned potentials made this structure. NEP89 quenched the two films, and PET-MAD relaxed them, and then, with every mass set to 25 u, melted the middle of the stack at 5000 K, held it at 3200 K for 4.5 ps, cooled it to 1400 K in 9 ps and then to 100 K, and relaxed it. r²SCAN at 500 eV (PAW, Γ point, dipole correction) then relaxed it for up to 12 steps, towards 0.12 eV/Å. Atoms tagged 0 stayed where the potentials put them, and those tagged 2 moved as one body. The undoped stacks' and crystalline oxides' values were calculated beforehand in the DFT code, with the same PAW files. A threshold shift is the vacuum step of a blank, which is the same stack with a layer of HfO₂, less this stack's.", "check_against_measurements": "This method missed its check: for six elements, differences between mean shifts were 0.32 V off, where 0.25 was allowed and predicting no change gives 0.44. That supports a large change's direction, and not its size. The other quantities are unchecked. No measured shift was compared for Ga. Measured with Sc alone, in other stacks: −0.05 V for a whole film of its oxide, with fixed charge taken out (Adachi et al., ECS Transactions 11(4), 157, 2007).", "limits": "There is no silicon channel, gate metal or fixed charge, and the layer was put at the interface by hand. The potentials have no explicit long-range electrostatics. PET-MAD's energies favour large dipoles more than r²SCAN's do, so it probably exaggerates differences between layers. The slab's free faces can set its gap. The melt's height is fixed by an assumed volume for each oxide, which the added thickness mostly repeats.", "note": "This is one small glass. Its step scatters from glass to glass by 0.6 to 1.2 V, depending on the layer, so only the mean of many is a prediction. A state's shares are as the DFT code divides it among the atoms, and another division would give other shares.", "zero_of_the_shifts": "The blank only adds HfO₂ to HfO₂, which should shift nothing, yet its vacuum step lies 0.26 ± 0.05 V from that of the stack with no layer, for an unknown cause. So the zero of these shifts is unsure by about that much, and those from the blank were mostly more negative than the measured ones. This layer's mean shift is negative from the blank and positive from the stack with no layer, so the calculation doesn't show which way it moves a threshold.", "threshold_shift_of_all_cells_V": {"mean": -0.206, "standard_error": 0.065, "cells": 125, "mean_from_the_stack_with_no_layer": 0.062}, "r2SCAN": {"vacuum_step_hafnia_less_silica_eV": -2.36, "slab_gap_eV": 3.526, "highest_filled_state_shares": {"Si": 0.01, "O": 0.95, "Hf": 0.02, "Ga": 0.0, "Sc": 0.01}, "lowest_empty_state_shares": {"Si": 0.0, "O": 0.41, "Hf": 0.58, "Ga": 0.0, "Sc": 0.02}, "threshold_shift_V": 0.88, "largest_force_left_eV_per_angstrom": 0.079, "dopants": {"Ga": {"effective_coordination_number": 3.87, "oxygen_bond_angstrom": 1.838, "share_of_its_oxygens_on_Si": 0.5, "share_of_its_oxygens_on_Hf": 0.5}, "Sc": {"effective_coordination_number": 4.95, "oxygen_bond_angstrom": 2.063, "share_of_its_oxygens_on_Si": 0.54, "share_of_its_oxygens_on_Hf": 0.54}}, "Si_O_Si_bridges": 35, "oxygens_on_one_Si": 26, "O_O_bonds": 0}, "structure_from_the_learned_potentials": {"cell_angstrom": [10.5, 10.5, 29.0], "elements": "Si O Si O O O O O O Si O O Si O O O Si O O O Si O O O Si O O O O O Si O Si Si Si Si Si Si O O O O O Si Si O O O Si O O Si O Si Si O O Si O Si O O O O Si O O O O O Si O O Hf O O O O O O O O Hf Hf O Hf O O Hf O O O O O O O O O Hf Hf Hf Hf Hf Hf Hf O Hf O O O O O Hf Hf Hf Hf O O O Hf O O O Hf O O O Hf O O O O O Hf Hf O O O O Hf O Hf O O O O O O O O O Ga Sc Sc Sc O O Sc Ga O O Sc O Sc", "tags": "00101001100001000111111100000101000011100011011011010110011001000110111021122122111211212121211222121211122111121121221122221122221212211212122111111111111111111111", "positions_angstrom": [[4.132, 8.754, 6.064], [2.688, 8.373, 5.362], [10.422, 2.736, 16.54], [7.721, 10.191, 6.425], [6.752, 7.133, 17.315], [3.812, 10.216, 6.672], [1.936, 1.716, 6.182], [6.189, 2.4, 10.92], [4.883, 7.08, 11.67], [5.612, 3.394, 6.776], [0.353, 2.418, 8.272], [10.269, 0.332, 6.778], [8.254, 7.881, 8.6], [9.396, 2.734, 10.5], [8.756, 3.938, 8.035], [3.432, 5.638, 8.482], [9.342, 2.672, 8.866], [1.081, 1.144, 10.473], [6.038, 4.912, 12.717], [3.566, 1.516, 11.069], [4.14, 8.459, 11.198], [7.918, 10.318, 13.806], [3.886, 7.082, 17.234], [1.984, 5.973, 10.367], [0.407, 1.832, 6.734], [3.043, 1.366, 8.452], [9.001, 9.326, 8.582], [4.945, 4.82, 6.353], [0.233, 7.231, 5.684], [9.386, 8.412, 12.673], [9.237, 6.753, 6.122], [3.33, 8.109, 9.819], [8.638, 3.799, 6.408], [2.546, 6.866, 9.107], [3.883, 5.871, 6.927], [1.753, 7.31, 6.21], [2.824, 4.617, 10.815], [9.247, 6.923, 13.336], [10.427, 10.102, 14.44], [9.83, 2.774, 5.907], [2.514, 5.866, 6.032], [5.71, 3.415, 8.38], [5.193, 9.668, 11.028], [10.472, 1.811, 11.459], [7.04, 8.724, 6.206], [6.984, 4.694, 10.263], [3.248, 10.052, 14.741], [8.46, 1.379, 8.388], [5.752, 3.673, 9.975], [9.693, 0.528, 12.048], [4.424, 7.41, 6.952], [9.397, 9.951, 13.223], [5.634, 8.903, 5.402], [5.325, 7.961, 17.263], [7.122, 1.228, 13.989], [9.16, 6.843, 7.745], [8.917, 5.226, 5.694], [2.482, 1.807, 9.95], [7.879, 7.45, 10.059], [3.354, 1.25, 6.883], [6.888, 8.104, 7.728], [1.892, 8.081, 14.807], [7.098, 3.296, 6.111], [4.581, 2.198, 6.372], [8.854, 0.055, 7.538], [2.105, 3.402, 10.062], [1.664, 6.543, 18.413], [1.863, 7.658, 7.829], [8.311, 5.934, 12.452], [2.775, 4.688, 12.493], [3.212, 8.596, 13.981], [8.114, 7.74, 5.459], [9.208, 1.514, 23.583], [8.837, 7.888, 16.653], [7.808, 5.074, 20.092], [6.399, 1.511, 23.634], [9.209, 5.016, 23.581], [9.016, 6.734, 18.345], [1.469, 3.263, 21.822], [3.964, 8.512, 23.585], [2.668, 8.518, 20.066], [2.987, 4.968, 20.103], [0.032, 6.708, 19.621], [0.003, 10.261, 23.21], [10.431, 3.828, 15.379], [4.635, 3.699, 19.556], [3.959, 1.519, 23.579], [7.628, 8.567, 20.032], [7.836, 1.513, 22.111], [5.714, 0.354, 17.756], [4.0, 6.762, 21.625], [0.018, 8.795, 19.671], [9.214, 8.514, 23.584], [4.407, 4.408, 10.513], [4.244, 7.382, 14.263], [3.956, 5.016, 23.585], [6.398, 5.012, 23.635], [3.994, 3.27, 21.625], [4.416, 5.52, 13.58], [5.253, 6.763, 23.21], [2.012, 6.782, 16.347], [2.587, 5.014, 22.109], [0.388, 2.938, 19.897], [7.063, 6.657, 19.334], [3.526, 6.805, 19.375], [6.719, 3.263, 21.821], [0.006, 6.763, 23.206], [1.01, 1.543, 16.159], [2.241, 10.37, 17.734], [7.467, 0.98, 19.71], [10.27, 1.031, 19.476], [9.245, 3.262, 21.627], [0.985, 4.42, 13.791], [2.452, 1.882, 17.604], [7.836, 5.013, 22.11], [5.624, 10.492, 19.635], [9.248, 10.261, 21.626], [1.149, 5.014, 23.632], [9.012, 2.314, 17.102], [8.943, 10.048, 19.344], [1.148, 1.512, 23.638], [6.405, 8.514, 23.636], [6.722, 10.262, 21.818], [5.248, 3.263, 23.208], [3.486, 3.687, 17.945], [6.732, 1.432, 15.566], [6.724, 6.764, 21.824], [5.256, 10.261, 23.209], [1.472, 10.263, 21.822], [3.998, 10.26, 21.627], [4.752, 1.686, 19.814], [9.248, 6.764, 21.624], [0.798, 3.219, 17.917], [2.591, 8.514, 22.11], [2.585, 1.514, 22.111], [2.133, 1.758, 19.857], [5.284, 5.692, 19.325], [1.475, 6.765, 21.816], [0.178, 4.858, 20.112], [10.499, 3.262, 23.211], [3.89, 1.9, 16.212], [7.84, 8.513, 22.112], [1.155, 8.512, 23.633], [8.572, 9.704, 17.438], [5.415, 8.958, 16.065], [5.604, 0.928, 13.409], [0.142, 6.092, 13.401], [2.257, 5.255, 15.165], [4.94, 4.593, 15.191], [0.336, 8.037, 16.658], [8.672, 7.17, 14.843], [5.166, 0.913, 11.586], [6.739, 6.461, 11.238], [7.2, 1.757, 17.523], [4.973, 0.301, 15.609], [0.459, 2.892, 12.561], [3.055, 8.813, 12.39], [1.52, 10.138, 19.56], [4.803, 3.519, 16.554], [6.056, 3.346, 17.92], [7.903, 2.474, 13.389], [7.62, 3.873, 12.114], [5.162, 8.394, 18.898], [1.279, 9.911, 15.738]]}, "structure_after_r2SCAN": {"cell_angstrom": [10.5, 10.5, 29.0], "elements": "Si O Si O O O O O O Si O O Si O O O Si O O O Si O O O Si O O O O O Si O Si Si Si Si Si Si O O O O O Si Si O O O Si O O Si O Si Si O O Si O Si O O O O Si O O O O O Si O O Hf O O O O O O O O Hf Hf O Hf O O Hf O O O O O O O O O Hf Hf Hf Hf Hf Hf Hf O Hf O O O O O Hf Hf Hf Hf O O O Hf O O O Hf O O O Hf O O O O O Hf Hf O O O O Hf O Hf O O O O O O O O O Ga Sc Sc Sc O O Sc Ga O O Sc O Sc", "tags": "00101001100001000111111100000101000011100011011011010110011001000110111021122122111211212121211222121211122111121121221122221122221212211212122111111111111111111111", "positions_angstrom": [[4.132, 8.754, 6.064], [2.688, 8.373, 5.362], [10.524, 2.583, 16.402], [7.721, 10.191, 6.425], [6.997, 6.967, 17.154], [3.812, 10.216, 6.672], [1.936, 1.716, 6.182], [6.196, 2.371, 10.876], [4.959, 7.078, 11.769], [5.612, 3.394, 6.776], [0.353, 2.418, 8.272], [10.269, 0.332, 6.778], [8.254, 7.881, 8.6], [9.404, 2.666, 10.51], [8.756, 3.938, 8.035], [3.432, 5.638, 8.482], [9.342, 2.672, 8.866], [1.101, 1.085, 10.396], [6.141, 4.851, 12.672], [3.561, 1.498, 11.073], [4.238, 8.425, 11.158], [7.822, 10.113, 13.465], [4.171, 6.874, 17.052], [2.001, 5.966, 10.374], [0.407, 1.832, 6.734], [3.043, 1.366, 8.452], [9.001, 9.326, 8.582], [4.945, 4.82, 6.353], [0.233, 7.231, 5.684], [9.517, 8.263, 12.555], [9.237, 6.753, 6.122], [3.427, 8.044, 9.8], [8.638, 3.799, 6.408], [2.546, 6.866, 9.107], [3.883, 5.871, 6.927], [1.753, 7.31, 6.21], [2.853, 4.6, 10.767], [9.402, 6.767, 13.196], [10.194, 9.963, 14.5], [9.83, 2.774, 5.907], [2.514, 5.866, 6.032], [5.71, 3.415, 8.38], [5.266, 9.636, 10.931], [10.498, 1.694, 11.412], [7.04, 8.724, 6.206], [7.036, 4.647, 10.233], [3.257, 9.861, 14.763], [8.46, 1.379, 8.388], [5.775, 3.663, 9.959], [9.803, 0.373, 11.999], [4.424, 7.41, 6.952], [9.382, 9.787, 13.125], [5.634, 8.903, 5.402], [5.57, 7.785, 17.074], [7.143, 1.053, 13.806], [9.16, 6.843, 7.745], [8.917, 5.226, 5.694], [2.494, 1.787, 9.933], [7.885, 7.45, 10.062], [3.354, 1.25, 6.883], [6.888, 8.104, 7.728], [1.682, 8.028, 14.506], [7.098, 3.296, 6.111], [4.581, 2.198, 6.372], [8.854, 0.055, 7.538], [2.133, 3.386, 10.025], [1.947, 6.373, 18.129], [1.863, 7.658, 7.829], [8.433, 5.8, 12.33], [2.839, 4.595, 12.447], [3.095, 8.514, 13.866], [8.114, 7.74, 5.459], [9.431, 1.328, 23.395], [9.051, 7.721, 16.505], [8.015, 4.84, 19.907], [6.622, 1.325, 23.445], [9.432, 4.83, 23.393], [9.254, 6.523, 18.172], [1.692, 3.076, 21.634], [4.187, 8.326, 23.396], [2.867, 8.325, 19.868], [3.207, 4.802, 19.916], [0.348, 6.549, 19.337], [0.226, 10.074, 23.022], [10.426, 3.682, 15.253], [4.841, 3.514, 19.366], [4.182, 1.332, 23.391], [7.837, 8.385, 19.853], [8.059, 1.327, 21.922], [5.806, 0.15, 17.58], [4.223, 6.575, 21.436], [0.211, 8.619, 19.508], [9.438, 8.328, 23.396], [4.452, 4.442, 10.502], [3.94, 7.194, 14.357], [4.179, 4.83, 23.397], [6.621, 4.826, 23.446], [4.217, 3.083, 21.436], [4.488, 5.422, 13.463], [5.476, 6.576, 23.022], [2.315, 6.746, 16.048], [2.811, 4.828, 21.92], [0.583, 2.795, 19.722], [7.316, 6.445, 19.167], [3.764, 6.623, 19.148], [6.942, 3.077, 21.632], [0.229, 6.577, 23.018], [1.126, 1.425, 15.961], [2.345, 10.225, 17.55], [7.64, 0.768, 19.503], [10.457, 0.873, 19.336], [9.468, 3.075, 21.438], [1.058, 4.258, 13.718], [2.588, 1.723, 17.395], [8.059, 4.827, 21.922], [5.802, 10.294, 19.467], [9.471, 10.075, 21.438], [1.372, 4.827, 23.443], [9.163, 2.099, 17.031], [9.148, 9.879, 19.165], [1.372, 1.326, 23.449], [6.628, 8.328, 23.448], [6.945, 10.076, 21.63], [5.471, 3.077, 23.02], [3.647, 3.479, 17.802], [6.866, 1.187, 15.409], [6.947, 6.578, 21.635], [5.479, 10.075, 23.02], [1.695, 10.077, 21.634], [4.222, 10.073, 21.439], [4.976, 1.506, 19.667], [9.472, 6.578, 21.436], [0.946, 3.068, 17.741], [2.814, 8.328, 21.922], [2.808, 1.327, 21.923], [2.329, 1.587, 19.666], [5.52, 5.501, 19.138], [1.698, 6.578, 21.628], [0.416, 4.724, 19.956], [10.722, 3.075, 23.022], [4.022, 1.75, 16.004], [8.064, 8.327, 21.923], [1.379, 8.325, 23.445], [8.745, 9.535, 17.276], [5.642, 8.743, 15.834], [5.581, 0.858, 13.318], [0.28, 5.914, 13.206], [2.277, 5.077, 15.134], [4.975, 4.5, 15.07], [0.539, 7.919, 16.591], [8.861, 6.972, 14.716], [5.179, 0.873, 11.49], [6.811, 6.399, 11.232], [7.338, 1.53, 17.347], [5.076, 0.094, 15.48], [0.529, 2.738, 12.516], [3.129, 8.821, 12.304], [1.712, 9.973, 19.394], [4.934, 3.346, 16.379], [6.21, 3.144, 17.71], [7.945, 2.302, 13.243], [7.718, 3.777, 12.032], [5.373, 8.223, 18.704], [1.22, 9.768, 15.639]]}, "run_times": ["melt and quench of 2 cells with the learned potential PET-MAD, 64 runs (164 atoms): 4,152 to 5,146 s each on 4 vCPUs (AMD EPYC).", "r²SCAN relaxation, 127 runs (164 atoms): 97 to 1,127 s each on 16 vCPUs (AMD EPYC, Intel Xeon).", "HSE06 single point, 4 runs (164 atoms): 407 to 981 s each on 16 vCPUs (AMD EPYC, Intel Xeon)."]}